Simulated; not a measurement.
{"formula": "CsKSnI4", "space_group": "I4mm", "property": "electric field gradients and quadrupole couplings", "method": {"name": "r²SCAN+rVV10", "program": "dft", "known_error": "In our tests on 74 crystals, 83 quadrupole couplings of various elements lay typically 10% from the measured ones, and within 25% four times in five, though small ones can be far off."}, "notes": ["The gradients are for atoms at rest. Vzz is the tensor's principal value of largest size. A coupling is the size of eQVzz/h, for the isotope's tabulated quadrupole moment Q (Stone, IAEA, INDC(NDS)-0833, 2021). A site's number counts its element's sites in the structure's order.", "Spin–orbit coupling is left out, which can move the gradients at and beside Sn and I. In our tests it moved some heavy elements' by next to nothing, and Bi's in Bi₂Se₃ by over half.", "The remaining notes are on the crystal's structure and ground state.", "With spin–orbit coupling a gap in r²SCAN+rVV10 is usually too narrow, so it needn't be nearer the real one than the gap without."], "caution": "The crystal's structure or ground state is in some doubt; see the notes after the results.", "values": {"sites": {"Cs": {"Vzz_1e21_V_per_m2": -2.26, "asymmetry": 0.0, "isotope": "133Cs", "quadrupole_coupling_size_MHz": 0.187, "highest_NQR_line_MHz": 0.04}, "K": {"Vzz_1e21_V_per_m2": -0.8, "asymmetry": 0.0, "isotope": "39K", "quadrupole_coupling_size_MHz": 1.17, "highest_NQR_line_MHz": 0.584}, "Sn": {"Vzz_1e21_V_per_m2": 0.57, "asymmetry": 0.0}, "I1": {"Vzz_1e21_V_per_m2": 18.4, "asymmetry": 0.0, "Vzz_axis": "along c (along its bonds to K and Sn)", "isotope": "127I", "quadrupole_coupling_size_MHz": 306, "highest_NQR_line_MHz": 91.8}, "I2": {"Vzz_1e21_V_per_m2": 22.8, "asymmetry": 0.0, "Vzz_axis": "along c (towards a neighbouring Sn)", "isotope": "127I", "quadrupole_coupling_size_MHz": 379, "highest_NQR_line_MHz": 114}, "I3": {"Vzz_1e21_V_per_m2": 36.5, "asymmetry": 0.22, "Vzz_axis": "at right angles to c (towards a neighbouring Sn)", "isotope": "127I", "quadrupole_coupling_size_MHz": 607, "highest_NQR_line_MHz": 181}}}, "structure": {"cell": {"a": 6.089, "c": 18.473}, "sites": [["Cs", "2a", 0, 0, 0], ["K", "2a", 0, 0, 0.272], ["Sn", "2a", 0, 0, 0.6356], ["I", "2a", 0, 0, 0.4614], ["I", "2a", 0, 0, 0.8019], ["I", "4b", 0, 0.5, 0.1417]], "relaxed_in": "r²SCAN+rVV10", "starting_structure": "a calculated one from the Alexandria database"}, "ground_state": {"method": "r²SCAN+rVV10", "program": "dft", "energy_above_hull_meV_per_atom": 75, "magnetic_order": "none"}, "notes_on_the_results": {"notes": ["By Löwdin's projections, I1's p orbital along the axis of Vzz holds 1.74 electrons, and the two across it 1.89 each on average; I2's p orbital along the axis of Vzz holds 1.64 electrons, and the two across it 1.91 each on average; I3's p orbital along the axis of Vzz holds 1.55 electrons, and the two across it 1.89 each on average. These counts move charge from anions to cations, so they compare only between sites with like neighbours, and to about 0.03 electron. In our tests such counts followed large changes of a gradient, but not always those of about 10%.", "The remaining notes are on the crystal's structure and ground state.", "At its size, the gap in r²SCAN+rVV10 is typically 20 to 40% too narrow, by our tests, and can be under half the real one."]}, "run_times": {"this_property": ["r²SCAN+rVV10 single point with electric field gradients (7 atoms, 147 k-points): 31 s on 4 vCPUs (Intel Xeon).", "r²SCAN+rVV10 single point (7 atoms, 147 k-points): 35 s on 4 vCPUs (Intel Xeon).", "Together these used 4.4 vCPU-minutes."]}}